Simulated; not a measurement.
{"formula": "Ba13Bi11O36", "space_group": "P-1", "property": "electric field gradients and quadrupole couplings", "method": {"name": "r²SCAN", "program": "dft", "known_error": "In our tests on 74 crystals, 83 quadrupole couplings of various elements lay typically 10% from the measured ones, and within 25% four times in five, though small ones can be far off."}, "notes": ["The gradients are for atoms at rest. Vzz is the tensor's principal value of largest size. A coupling is the size of eQVzz/h, for the isotope's tabulated quadrupole moment Q (Stone, IAEA, INDC(NDS)-0833, 2021, and for Bi arXiv:2503.19488). A site's number counts its element's sites in the structure's order. The gradients are calculated with harder PAW data than usual, which can change the gradients at elements other than Bi by about a tenth.", "Spin–orbit coupling is left out, which can move the gradients at and beside Bi. In our tests it moved some heavy elements' by next to nothing, and Bi's in Bi₂Se₃ by over half."], "caution": "Some of these results are doubtful; see the notes after them.", "structure": {"cell": {"a": 10.69, "b": 10.795, "c": 10.73, "alpha": 59.56, "beta": 70.15, "gamma": 80.05}, "sites": [["Ba", "1a", 0, 0, 0], ["Ba", "2i", 0.1238, 0.6632, 0.2953], ["Ba", "2i", 0.1256, 0.337, 0.9496], ["Ba", "2i", 0.1228, 0.9909, 0.6239], ["Ba", "2i", 0.3727, 0.6668, 0.5449], ["Ba", "2i", 0.3785, 0.3375, 0.2068], ["Ba", "2i", 0.3777, 0.0047, 0.8738], ["Bi", "1f", 0.5, 0, 0.5], ["Bi", "2i", 0.0049, 0.3345, 0.3315], ["Bi", "2i", 0.2537, 0.0024, 0.2509], ["Bi", "2i", 0.2534, 0.3358, 0.576], ["Bi", "2i", 0.2502, 0.6615, 0.919], ["Bi", "2i", 0.4989, 0.6693, 0.1648], ["O", "2i", 0.1115, 0.4738, 0.646], ["O", "2i", 0.1443, 0.6831, 0.7704], ["O", "2i", 0.1259, 0.8246, 0.4285], ["O", "2i", 0.137, 0.4699, 0.0968], ["O", "2i", 0.1512, 0.3713, 0.4194], ["O", "2i", 0.1169, 0.1392, 0.3255], ["O", "2i", 0.1383, 0.1582, 0.7362], ["O", "2i", 0.1089, 0.7769, 0.0011], ["O", "2i", 0.1617, 0.0426, 0.0954], ["O", "2i", 0.3885, 0.5284, 0.8457], ["O", "2i", 0.363, 0.8515, 0.7399], ["O", "2i", 0.3704, 0.5205, 0.4021], ["O", "2i", 0.3538, 0.3099, 0.7306], ["O", "2i", 0.3893, 0.8597, 0.1847], ["O", "2i", 0.3542, 0.9693, 0.4053], ["O", "2i", 0.3571, 0.6361, 0.0673], ["O", "2i", 0.3982, 0.206, 0.5003], ["O", "2i", 0.3883, 0.175, 0.0792]], "relaxed_in": "r²SCAN", "starting_structure": "a calculated one from the Materials Project"}, "values": {"sites": {"Ba1": {"Vzz_1e21_V_per_m2": -5.36, "asymmetry": 0.6, "isotope": "137Ba", "quadrupole_coupling_size_MHz": 30.6, "highest_NQR_line_MHz": 16.2}, "Ba2": {"Vzz_1e21_V_per_m2": -6.73, "asymmetry": 0.74, "isotope": "137Ba", "quadrupole_coupling_size_MHz": 38.4, "highest_NQR_line_MHz": 20.9}, "Ba3": {"Vzz_1e21_V_per_m2": -6.48, "asymmetry": 0.02, "isotope": "137Ba", "quadrupole_coupling_size_MHz": 37.0, "highest_NQR_line_MHz": 18.5}, "Ba4": {"Vzz_1e21_V_per_m2": 6.86, "asymmetry": 0.57, "isotope": "137Ba", "quadrupole_coupling_size_MHz": 39.2, "highest_NQR_line_MHz": 20.6}, "Ba5": {"Vzz_1e21_V_per_m2": -6.36, "asymmetry": 0.2, "isotope": "137Ba", "quadrupole_coupling_size_MHz": 36.3, "highest_NQR_line_MHz": 18.3}, "Ba6": {"Vzz_1e21_V_per_m2": -6.29, "asymmetry": 0.75, "isotope": "137Ba", "quadrupole_coupling_size_MHz": 35.9, "highest_NQR_line_MHz": 19.6}, "Ba7": {"Vzz_1e21_V_per_m2": 7.24, "asymmetry": 0.94, "isotope": "137Ba", "quadrupole_coupling_size_MHz": 41.3, "highest_NQR_line_MHz": 23.5}, "Bi1": {"Vzz_1e21_V_per_m2": 3.84, "asymmetry": 0.97, "Vzz_axis": "at 87° to its shortest bond (to O)", "isotope": "209Bi", "quadrupole_coupling_size_MHz": 39.2, "highest_NQR_line_MHz": 6.01}, "Bi2": {"Vzz_1e21_V_per_m2": -2.58, "asymmetry": 0.4, "Vzz_axis": "at 37° to its shortest bond (to O)", "isotope": "209Bi", "quadrupole_coupling_size_MHz": 26.3, "highest_NQR_line_MHz": 4.33}, "Bi3": {"Vzz_1e21_V_per_m2": -20.3, "asymmetry": 0.38, "Vzz_axis": "towards a neighbouring O", "isotope": "209Bi", "quadrupole_coupling_size_MHz": 207, "highest_NQR_line_MHz": 34.2}, "Bi4": {"Vzz_1e21_V_per_m2": -19.7, "asymmetry": 0.07, "Vzz_axis": "towards a neighbouring O", "isotope": "209Bi", "quadrupole_coupling_size_MHz": 201, "highest_NQR_line_MHz": 33.5}, "Bi5": {"Vzz_1e21_V_per_m2": -22.2, "asymmetry": 0.1, "Vzz_axis": "towards a neighbouring O", "isotope": "209Bi", "quadrupole_coupling_size_MHz": 226, "highest_NQR_line_MHz": 37.7}, "Bi6": {"Vzz_1e21_V_per_m2": 3.11, "asymmetry": 0.19, "Vzz_axis": "at 59° to its shortest bond (to O)", "isotope": "209Bi", "quadrupole_coupling_size_MHz": 31.7, "highest_NQR_line_MHz": 5.27}, "O1": {"Vzz_1e21_V_per_m2": 11.7, "asymmetry": 0.02, "isotope": "17O", "quadrupole_coupling_size_MHz": 7.21, "highest_NQR_line_MHz": 2.16}, "O2": {"Vzz_1e21_V_per_m2": 11.5, "asymmetry": 0.02, "isotope": "17O", "quadrupole_coupling_size_MHz": 7.1, "highest_NQR_line_MHz": 2.13}, "O3": {"Vzz_1e21_V_per_m2": 11.8, "asymmetry": 0.06, "isotope": "17O", "quadrupole_coupling_size_MHz": 7.29, "highest_NQR_line_MHz": 2.18}, "O4": {"Vzz_1e21_V_per_m2": 10.9, "asymmetry": 0.04, "isotope": "17O", "quadrupole_coupling_size_MHz": 6.75, "highest_NQR_line_MHz": 2.02}, "O5": {"Vzz_1e21_V_per_m2": 11.2, "asymmetry": 0.01, "isotope": "17O", "quadrupole_coupling_size_MHz": 6.95, "highest_NQR_line_MHz": 2.09}, "O6": {"Vzz_1e21_V_per_m2": 11.3, "asymmetry": 0.02, "isotope": "17O", "quadrupole_coupling_size_MHz": 7.02, "highest_NQR_line_MHz": 2.11}, "O7": {"Vzz_1e21_V_per_m2": 10.0, "asymmetry": 0.22, "isotope": "17O", "quadrupole_coupling_size_MHz": 6.22, "highest_NQR_line_MHz": 1.85}, "O8": {"Vzz_1e21_V_per_m2": 9.9, "asymmetry": 0.09, "isotope": "17O", "quadrupole_coupling_size_MHz": 6.13, "highest_NQR_line_MHz": 1.84}, "O9": {"Vzz_1e21_V_per_m2": 9.76, "asymmetry": 0.1, "isotope": "17O", "quadrupole_coupling_size_MHz": 6.04, "highest_NQR_line_MHz": 1.81}, "O10": {"Vzz_1e21_V_per_m2": 12.5, "asymmetry": 0.02, "isotope": "17O", "quadrupole_coupling_size_MHz": 7.75, "highest_NQR_line_MHz": 2.33}, "O11": {"Vzz_1e21_V_per_m2": 11.2, "asymmetry": 0.06, "isotope": "17O", "quadrupole_coupling_size_MHz": 6.91, "highest_NQR_line_MHz": 2.07}, "O12": {"Vzz_1e21_V_per_m2": 11.9, "asymmetry": 0.05, "isotope": "17O", "quadrupole_coupling_size_MHz": 7.37, "highest_NQR_line_MHz": 2.21}, "O13": {"Vzz_1e21_V_per_m2": 11.3, "asymmetry": 0.01, "isotope": "17O", "quadrupole_coupling_size_MHz": 6.99, "highest_NQR_line_MHz": 2.1}, "O14": {"Vzz_1e21_V_per_m2": 11.0, "asymmetry": 0.03, "isotope": "17O", "quadrupole_coupling_size_MHz": 6.83, "highest_NQR_line_MHz": 2.05}, "O15": {"Vzz_1e21_V_per_m2": 11.8, "asymmetry": 0.02, "isotope": "17O", "quadrupole_coupling_size_MHz": 7.31, "highest_NQR_line_MHz": 2.19}, "O16": {"Vzz_1e21_V_per_m2": 11.3, "asymmetry": 0.02, "isotope": "17O", "quadrupole_coupling_size_MHz": 7.0, "highest_NQR_line_MHz": 2.1}, "O17": {"Vzz_1e21_V_per_m2": 10.9, "asymmetry": 0.02, "isotope": "17O", "quadrupole_coupling_size_MHz": 6.76, "highest_NQR_line_MHz": 2.03}, "O18": {"Vzz_1e21_V_per_m2": 11.0, "asymmetry": 0.07, "isotope": "17O", "quadrupole_coupling_size_MHz": 6.79, "highest_NQR_line_MHz": 2.04}}}, "ground_state": {"method": "r²SCAN", "program": "dft", "energy_above_hull_meV_per_atom": 2, "magnetic_order": "none"}, "notes_on_the_results": {"notes": ["By Löwdin's projections, Bi3's p orbital along the axis of Vzz holds 0.57 electrons, and the two across it 0.57 each on average; Bi4's p orbital along the axis of Vzz holds 0.57 electrons, and the two across it 0.57 each on average; Bi5's p orbital along the axis of Vzz holds 0.57 electrons, and the two across it 0.57 each on average. These counts move charge from anions to cations, so they compare only between sites with like neighbours, and to about 0.03 electron. In our tests an imbalance of under 0.2 electron followed the gradient poorly.", "At Ba1, Ba2, Ba3, Ba4, Ba5, Ba6, Ba7, O1, O2, O3, O4, O5, O6, O7, O8, O9, O10, O11, O12, O13, O14, O15, O16, O17 and O18, a coarser mesh of k-points may change the gradient by up to a quarter, or by 0.04 × 10²¹ V/m² where it is small.", "Where the asymmetry is near 1, Vzz's sign and axis say little.", "The remaining notes are on the crystal's structure and ground state.", "The ground state's Fermi level lies about 0.2 eV below a gap of about 0.7 eV, with 1 hole between them for every 60 atoms.", "By the formula's charges, its Bi has a partly filled s shell, so in the real crystal those ions may split into two valences and open a gap. In our tests BaBiO₃, SrBiO₃ and BiO₂ were metals with one Bi site, but had gaps in lower forms with two."]}, "run_times": {"this_property": ["r²SCAN single point with electric field gradients (60 atoms, 5×5×5 k-mesh, 800 eV cutoff): 6.0 min on 32 vCPUs (AMD EPYC).", "r²SCAN single point with electric field gradients (60 atoms, 4×4×4 k-mesh, 800 eV cutoff): 7.1 min on 16 vCPUs (AMD EPYC).", "r²SCAN single point (60 atoms, 120 k-points): 5.3 min on 16 vCPUs (AMD EPYC).", "Together these used 6.5 vCPU-hours."]}}